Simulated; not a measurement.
{"formula": "TaB2", "space_group": "P6/mmm", "property": "dilute substitutional solute", "of": {"solute": "Ru"}, "method": {"name": "r²SCAN supercell, relaxed in a fixed cell and corrected for its strain", "program": "dft", "known_error": "In pure non-magnetic metals, plain r²SCAN missed 22 measured heats of solution by 0.13 eV on average and up to 0.5, 32 changes of volume by 0.6 Å³ and up to 3.8, with transition metals' the worst, and 18 bindings with a vacancy by 0.07 eV and up to 0.2, and all three heats at saturation were 0.3 to 0.7 eV too high; no compound was checked."}, "notes": ["One atom of Ru took the place of one of Ta or B in a supercell of 81 atoms that repeats every 9.3 Å, and the atoms were relaxed in the fixed cell. Each of two unlike sites was calculated.", "No site between the atoms was calculated. Each relaxation kept its starting symmetry, so a lower form with less would have been missed. Zero-point motion and the entropy of vibrations are left out.", "The values leave out spin–orbit coupling."], "structure": {"cell": {"a": 3.09, "c": 3.306}, "sites": [["Ta", "1a", 0, 0, 0], ["B", "2d", "1/3", "2/3", 0.5]], "relaxed_in": "r²SCAN", "starting_structure": "a measured one from the Crystallography Open Database"}, "values": {"replaces": "Ta", "heat_of_solution_from_its_element_eV": 0.89, "chemical_potential_of_the_replaced_atom_for_that_heat_from_its_element_eV": -1.32, "heat_of_solution_at_saturation_eV": 1.22, "change_of_volume_Å3_per_solute_atom": -1.0, "strongest_binding_with_a_neighbouring_vacancy_eV": 0.3, "that_vacancy_is_of": "B"}, "ground_state": {"method": "r²SCAN", "program": "dft", "energy_above_hull_meV_per_atom": 65, "magnetic_order": "none"}, "notes_on_the_results": {"notes": ["Its heat of solution on Ta is 0.89 eV, counted from hcp Ru (space group P6_3/mmc). That is for the growth of the host that favours the solute most, with a chemical potential, counted from the element at 0 K, of −1.32 eV for Ta, in equilibrium with solid Ta₅B₁₂ from our own calculations. It would be 1.67 eV on B, in the growth that favours each. At saturation the heat on Ta is 1.22 eV, with chemical potentials, counted from the elements at 0 K, of −0.33 eV for Ru and −1.32 eV for Ta, in equilibrium with solid Ta₅B₁₂ from our own calculations and solid Ta₇Ru₆B₈ from the Materials Project. That heat depends on how stable solid Ta₅B₁₂ really is, for which only a predicted structure was used. The higher that is, the less dissolves. The host lies 65 meV per atom above its competing phases, which set the chemical potentials. Its own atoms' are on average that much higher, and one element's may be several times that, which would shift the heats.", "Relaxing moves the nearest atoms: 12 B by 0.01 Å inwards on average. By the cell's stress and the host's bulk modulus, each atom of Ru would shrink the crystal by 1.0 Å³, or 11% of a mean atom's volume. The Ru has next to no moment.", "Its binding energy with a vacancy of B at 2.43 Å is 0.30 eV, so they attract. There the Ru, which is on Ta, moves 0.40 Å towards the empty site, which is 16% of the way. With other neighbours it is 0.02 eV for Ta at 3.31 Å and −0.14 eV for Ta at 3.09 Å. Each is counted from the solute and the vacancy in cells of their own, with every cell corrected for its strain. A lone vacancy takes −1.26 eV on Ta and −1.06 eV on B, in the growth for which the heat of solution is given."]}, "run_times": {"this_property": ["Choice of a supercell: 3 s on 16 vCPUs (AMD EPYC).", "r²SCAN single point, 3 runs (3 atoms, 7,938 k-points): 9 to 10 s each on 4 vCPUs, summing to 29 s.", "r²SCAN single point, 17 runs: from 30 s (80 atoms, 3×3×3 k-mesh, spin-polarised) to 3.7 min (80 atoms, 294 k-points) on 16 vCPUs (AMD EPYC), summing to 24 min.", "r²SCAN relaxation in a fixed cell, 14 runs (3×3×3 k-mesh): from 18 s (81 atoms, 4 steps) to 82 s (80 atoms, 8 steps) on 16 vCPUs (AMD EPYC), summing to 9.4 min.", "Together these used 9.0 vCPU-hours.", "Its runs, timed or not, include those on the perfect crystal, but not any shared ones behind its elements' energies and its competing phases."]}}